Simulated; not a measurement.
{"formula": "U3Ir3Sb4", "space_group": "I-43d", "property": "plasma frequency and Fermi velocity", "method": {"name": "r²SCAN", "program": "The DFT code and BoltzTraP2 26.3.1", "known_error": "In our tests on 28 metals, its plasma frequencies missed the measured ones by 13% in the median and were mostly too high, most of all in the magnets Fe and FeSn, at 1.7 and 2.6 times the measured."}, "notes": ["BoltzTraP2 interpolated the bands from 216 irreducible k-points. The sums over the Fermi surface are at 300 K, without spin–orbit coupling, averaged over magnetic domains. The plasma frequency is Drude's, unscreened. All electrons are taken to have one mean free path λ, which isn't calculated. Correlations that make electrons heavier are left out.", "In reality an actinide's 5f bands are much changed by spin–orbit coupling and by correlation, which are left out, so these figures are only a rough guide wherever those bands reach the Fermi level.", "These are the figures of the magnetic order that is given, and can change much with that order.", "The remaining notes are on the crystal's structure and ground state.", "A partly filled 5f shell has several states in r²SCAN, and a calculation can end in one that is up to 0.1 eV per atom above the lowest, with another gap and another ranking of the magnetic orders. In our tests, r²SCAN's volumes for metals with moments on uranium ran from 4% too small to 7% too large.", "DFT can miss strong correlation in the 5f bands of uranium, so the real states at the Fermi level may be quite different.", "r²SCAN can give a metal moments that are too large, or that the real one lacks, and can choose the wrong order."], "caution": "Some of these results are doubtful; see the notes after them.", "structure": {"cell": {"a": 9.683}, "sites": [["U", "12a", 0.375, 0, 0.25], ["Ir", "12b", 0.875, 0, 0.25], ["Sb", "16c", 0.0835, 0.0835, 0.0835]], "relaxed_in": "r²SCAN", "starting_structure": "a calculated one from the Materials Project"}, "values": {"plasma_frequency_eV": 1.19, "rms_fermi_velocity_1e5_m_per_s": 1.13, "resistivity_times_mean_free_path_1e-16_ohm_m2": 45.7, "spin_polarisation_of_current_percent": -52}, "ground_state": {"method": "r²SCAN", "program": "dft", "energy_above_hull_meV_per_atom": 0, "magnetic_order": "ferrimagnetic", "kind_of_order_is_decided_in_this_method": false}, "notes_on_the_results": {"notes": ["Those differ slightly, which adds to the error of any difference between the runs, and can by itself fail a check.", "The mean plasma frequency is 0.58 eV for the majority spin and 1.03 eV for the minority spin, which add in squares. In these sums the two spins have 0.54 and 0.42 states per eV and atom, with root-mean-square velocities of 0.74 and 1.49 × 10⁵ m/s. With one relaxation time, the current's spin polarisation is 52%, in favour of the minority spin.", "The remaining notes are on the crystal's structure and ground state.", "The ground state's moments on uranium are the spins alone, without the orbital moments that spin–orbit coupling brings. The real moments on uranium, and their order, may be quite different, and in many such metals they vanish.", "The magnetic order is undecided, since the lowest states are too close to rank with confidence.", "A distortion to a lower symmetry strains the crystal by up to 0.4% and shifts atoms by up to 0.04 Å, which is averaged out in the structure that is given.", "Spin–orbit coupling takes the ground state's density of states at the Fermi level from 0.85 to 0.62 per eV per atom. So large a change may come from a sharp peak, and is then unreliable."]}, "run_times": {"this_property": ["r²SCAN single point with band energies, 6 runs (20 atoms, 6×6×6 k-mesh, spin-polarised): from 2.1 min (bands at 38 k-points) to 4.8 min (bands at 216 k-points) on 16 vCPUs (AMD EPYC), summing to 20 min.", "r²SCAN single point with band energies, 5 runs (20 atoms, 6×6×6 k-mesh, spin-polarised): from 9.1 min (bands at 38 k-points) to 16 min (bands at 320 k-points) on 16 vCPUs (AMD EPYC), summing to 64 min.", "BoltzTraP2, band interpolation and Boltzmann transport, 3 runs (20 atoms, 30 bands): from 4 s (38 irreducible k-points) to 6 s (216 irreducible k-points) on 4 vCPUs (AMD EPYC), summing to 14 s.", "Together these used 22 vCPU-hours."]}}